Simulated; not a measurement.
{"material": "amorphous Hf₀.₈Si₀.₂O₂ on Ge", "family": "amorphous insulators on silicon, germanium and other cubic channels", "design": {"channel": "Ge", "host": "Hf", "guest": "Si", "share": 0.2, "nitrogen": 0}, "what": "one periodic stack of amorphous Hf₀.₈Si₀.₂O₂ and Ge(001), with two interfaces", "formula": "Hf32Ge88O96Si8", "method": "A stack is periodic, with two abrupt interfaces on Ge(001), and has no native oxide, interlayer, hydrogen or fixed charge. The insulator has just enough extra anions to take the electrons of the faces' cut bonds. The insulator was melted and quenched between the faces by the learned potential PET-MAD, with every mass set to 25 u, under restraints that keep the channel whole, its back bonds free of anions, the anions apart and the film unpolarised. Then r²SCAN relaxed it for up to about eight steps at one k-point, with the channel's inner planes held, and lined up the two sides by the potentials at their atoms. The insulator's edges are medians over 6 cells of the glass alone, which PET-MAD quenched and r²SCAN relaxed. They are from PBE0 with 1/ε∞ of exact exchange, in one snapshot of PET-MAD's zero-point and 300 K vibrations. The channel's edges are HSE06's at r²SCAN's lattice, with the valence edge raised as spin–orbit coupling raises r²SCAN's. The code is our DFT code, but for the channel's lattice and spin–orbit shift and the glass's ε∞, which are VASP's.", "check_against_measurements": {"summary": "This method failed its check, against internal photoemission from one group on 12 channels and photoemission from seven groups on silicon. Between channels, a change in the insulator's conduction edge over the channel's valence edge was 0.68 eV off (root mean square), where 0.5 was allowed and predicting no change gives 0.70. A change of insulator was 0.69 eV off for electrons, against 0.64, and 0.87 for holes, against 0.92. Without silica, both were about twice as far off as predicting no change. Against internal photoemission, the conduction edges of insulators other than silica lay 0.5 eV too low on silicon, on average, and 0.5 eV too high on germanium. Barriers for holes were 0.7 eV too high on average, and Al₂O₃'s and HfO₂'s on silicon 0.9 to 2.3 eV too high. Nine of the alloy channels weren't compared, SiGe among them. The channel's gap, which the barrier for electrons subtracts, is unchecked, as are the density, the permittivity and the bonds.", "properties": {}}, "caveats": ["The potential feels no long-range field, and it sets where the ions near the interface end up, and so the interface's dipole. Melting eight pairs again in r²SCAN moved their mean barriers by up to 0.7 eV, and the standard errors leave that out.", "A stack has a gap if r²SCAN gives it over 0.3 eV at its one k-point. The others are averaged in, and the mean is unsound if they are the majority.", "By our own rule, a cell is partly crystallised if its cations' strongest Bragg peak is over half a perfect crystal's. Glassy ones have 0.15 to 0.4 of it, and some lie between.", "The hybrid's gaps of these glasses can miss those of real films by about 2 eV either way. Silica's is 9.9 eV against a measured 8.9 (Afanas'ev and Stesmans, 2000)."], "against_photoemission": "This very pair wasn't compared. In the check's HfO₂ on Ge, the insulator's conduction edge over the channel's valence edge is 0.52 eV above one group's measured value, and the barrier for holes is within 0.1 eV of what follows from that group's gap of the insulator. This design may miss by another amount.", "this_stack": {"electron_barrier_ev": 2.604, "hole_barrier_ev": 3.376, "r2scan_gap_at_one_k_point_ev": 0.952}, "mean_of_all_stacks": {"electron_barrier_ev": 2.839, "hole_barrier_ev": 3.141, "percent_with_a_gap": 90.0}, "partly_crystallised": false, "strongest_bragg_peak_of_the_cations": 0.312, "mean_atom_of_the_channel_faces": {"bonds_to_insulator_anions": 2.125, "bonds_to_insulator_cations": 0.0, "bonds_along_the_face": 0.0, "share_with_under_four_bonds": 0.0}, "largest_force_left_ev_angstrom": 0.193, "quench_ps": 13.8, "structure_from_learned_potential": {"lattice_angstrom": [[11.361, 0.0, 0.0], [0.0, 11.361, 0.0], [0.0, 0.0, 30.637]], "sites_fractional": [["Ge", 0.0056, 0.0032, 0.4504], ["Ge", 0.2352, 0.2253, 0.4641], ["Ge", 0.0206, 0.5329, 0.4698], ["Ge", 0.2369, 0.7282, 0.4618], ["Ge", 0.5141, 0.0301, 0.4662], ["Ge", 0.7266, 0.2435, 0.4675], ["Ge", 0.4822, 0.5014, 0.4698], ["Ge", 0.798, 0.799, 0.4623], ["Ge", 0.1265, 0.383, 0.423], ["Ge", 0.3799, 0.1304, 0.4156], ["Ge", 0.1378, 0.8729, 0.4133], ["Ge", 0.3741, 0.6175, 0.416], ["Ge", 0.624, 0.3892, 0.4218], ["Ge", 0.8677, 0.1372, 0.4169], ["Ge", 0.6297, 0.884, 0.4215], ["Ge", 0.8841, 0.6356, 0.419], ["Ge", 0.0016, 0.2593, 0.3733], ["Ge", 0.2576, 0.004, 0.3698], ["Ge", 0.0049, 0.7517, 0.3697], ["Ge", 0.2483, 0.4961, 0.371], ["Ge", 0.5052, 0.2604, 0.3722], ["Ge", 0.7489, 0.0043, 0.3713], ["Ge", 0.5024, 0.7537, 0.3742], ["Ge", 0.7542, 0.5062, 0.374], ["Ge", 0.125, 0.125, 0.3245], ["Ge", 0.375, 0.375, 0.3245], ["Ge", 0.125, 0.625, 0.3245], ["Ge", 0.375, 0.875, 0.3245], ["Ge", 0.625, 0.125, 0.3245], ["Ge", 0.875, 0.375, 0.3245], ["Ge", 0.625, 0.625, 0.3245], ["Ge", 0.875, 0.875, 0.3245], ["Ge", 0.0, 0.0, 0.2781], ["Ge", 0.25, 0.25, 0.2781], ["Ge", 0.0, 0.5, 0.2781], ["Ge", 0.25, 0.75, 0.2781], ["Ge", 0.5, 0.0, 0.2781], ["Ge", 0.75, 0.25, 0.2781], ["Ge", 0.5, 0.5, 0.2781], ["Ge", 0.75, 0.75, 0.2781], ["Ge", 0.125, 0.375, 0.2318], ["Ge", 0.375, 0.125, 0.2318], ["Ge", 0.125, 0.875, 0.2318], ["Ge", 0.375, 0.625, 0.2318], ["Ge", 0.625, 0.375, 0.2318], ["Ge", 0.875, 0.125, 0.2318], ["Ge", 0.625, 0.875, 0.2318], ["Ge", 0.875, 0.625, 0.2318], ["Ge", 0.0, 0.25, 0.1854], ["Ge", 0.25, 0.0, 0.1854], ["Ge", 0.0, 0.75, 0.1854], ["Ge", 0.25, 0.5, 0.1854], ["Ge", 0.5, 0.25, 0.1854], ["Ge", 0.75, 0.0, 0.1854], ["Ge", 0.5, 0.75, 0.1854], ["Ge", 0.75, 0.5, 0.1854], ["Ge", 0.125, 0.125, 0.1391], ["Ge", 0.375, 0.375, 0.1391], ["Ge", 0.125, 0.625, 0.1391], ["Ge", 0.375, 0.875, 0.1391], ["Ge", 0.625, 0.125, 0.1391], ["Ge", 0.875, 0.375, 0.1391], ["Ge", 0.625, 0.625, 0.1391], ["Ge", 0.875, 0.875, 0.1391], ["Ge", 0.008, 0.9921, 0.0903], ["Ge", 0.2543, 0.2462, 0.0898], ["Ge", 0.0098, 0.4893, 0.0921], ["Ge", 0.2539, 0.7456, 0.0901], ["Ge", 0.5051, 0.9932, 0.0936], ["Ge", 0.7514, 0.2502, 0.0941], ["Ge", 0.5024, 0.4959, 0.0904], ["Ge", 0.7543, 0.747, 0.0923], ["Ge", 0.1273, 0.362, 0.041], ["Ge", 0.383, 0.1154, 0.0454], ["Ge", 0.132, 0.8647, 0.0393], ["Ge", 0.3802, 0.6185, 0.0428], ["Ge", 0.6303, 0.3695, 0.0445], ["Ge", 0.8716, 0.1182, 0.0507], ["Ge", 0.6089, 0.8505, 0.0477], ["Ge", 0.8804, 0.6133, 0.0487], ["Ge", 0.9661, 0.2536, 0.0007], ["Ge", 0.2897, 0.9687, 0.9968], ["Ge", 0.0233, 0.7026, 0.9983], ["Ge", 0.2509, 0.4974, 0.9947], ["Ge", 0.5477, 0.2035, 0.0017], ["Ge", 0.738, 0.991, 0.0113], ["Ge", 0.4709, 0.7437, 0.9844], ["Ge", 0.7715, 0.4792, 0.9991], ["O", 0.1336, 0.5995, 0.9765], ["O", 0.8602, 0.3584, 0.9837], ["O", 0.3282, 0.6993, 0.7559], ["O", 0.1919, 0.6133, 0.8885], ["O", 0.7748, 0.8334, 0.6217], ["O", 0.9024, 0.0531, 0.6169], ["O", 0.2021, 0.9702, 0.7945], ["Hf", 0.7463, 0.7079, 0.5731], ["O", 0.0031, 0.4858, 0.8489], ["O", 0.5763, 0.784, 0.5818], ["O", 0.3999, 0.6656, 0.8353], ["Hf", 0.0806, 0.8886, 0.8426], ["Hf", 0.4333, 0.6983, 0.5585], ["O", 0.2946, 0.0616, 0.6803], ["O", 0.5674, 0.104, 0.7386], ["O", 0.2865, 0.7772, 0.5919], ["Hf", 0.6096, 0.922, 0.6312], ["O", 0.3563, 0.2705, 0.7011], ["O", 0.0292, 0.065, 0.8457], ["Hf", 0.3442, 0.8425, 0.8069], ["O", 0.7177, 0.059, 0.6663], ["Hf", 0.2839, 0.6215, 0.6405], ["Hf", 0.3266, 0.3807, 0.557], ["O", 0.1837, 0.4297, 0.5259], ["O", 0.5022, 0.8828, 0.8297], ["O", 0.3651, 0.4435, 0.7728], ["Hf", 0.044, 0.5637, 0.9077], ["O", 0.4415, 0.017, 0.5165], ["Hf", 0.9357, 0.9029, 0.6438], ["Si", 0.0312, 0.359, 0.8288], ["O", 0.8047, 0.6373, 0.7405], ["O", 0.3947, 0.9197, 0.7478], ["O", 0.7606, 0.1684, 0.8743], ["O", 0.3848, 0.2341, 0.5982], ["O", 0.3655, 0.5443, 0.5819], ["O", 0.9629, 0.6388, 0.6615], ["Hf", 0.7208, 0.3713, 0.5697], ["Si", 0.0963, 0.2749, 0.9222], ["Hf", 0.4445, 0.7877, 0.6981], ["Si", 0.6518, 0.6247, 0.9217], ["Hf", 0.3665, 0.5867, 0.8949], ["O", 0.3349, 0.4528, 0.9464], ["O", 0.606, 0.8763, 0.695], ["O", 0.6436, 0.6687, 0.8081], ["O", 0.113, 0.9215, 0.529], ["Hf", 0.2387, 0.9187, 0.6418], ["O", 0.1887, 0.3385, 0.6027], ["Hf", 0.4522, 0.3186, 0.8148], ["Hf", 0.4978, 0.1547, 0.5561], ["O", 0.0675, 0.1127, 0.7588], ["Hf", 0.1728, 0.144, 0.8145], ["O", 0.2256, 0.2457, 0.9402], ["O", 0.9489, 0.4261, 0.7292], ["O", 0.273, 0.8974, 0.8682], ["O", 0.5618, 0.322, 0.5559], ["O", 0.7487, 0.7461, 0.5119], ["Hf", 0.2548, 0.2178, 0.6485], ["Si", 0.6879, 0.6985, 0.7581], ["Hf", 0.6168, 0.1081, 0.9036], ["O", 0.5445, 0.5587, 0.8998], ["O", 0.833, 0.1308, 0.7569], ["O", 0.922, 0.2839, 0.8086], ["O", 0.9682, 0.8546, 0.889], ["O", 0.0647, 0.4098, 0.9338], ["O", 0.7833, 0.3104, 0.5139], ["Si", 0.8148, 0.1465, 0.6422], ["O", 0.511, 0.6095, 0.5104], ["Hf", 0.2351, 0.3906, 0.7313], ["O", 0.0914, 0.9517, 0.6796], ["O", 0.5608, 0.6644, 0.7341], ["O", 0.931, 0.6893, 0.5768], ["Si", 0.9858, 0.5942, 0.6118], ["O", 0.1263, 0.6055, 0.5992], ["Hf", 0.9676, 0.2512, 0.7324], ["O", 0.722, 0.0056, 0.8103], ["O", 0.7076, 0.5431, 0.5819], ["Si", 0.3231, 0.0071, 0.8974], ["Hf", 0.6644, 0.8487, 0.8346], ["Hf", 0.3989, 0.0996, 0.732], ["O", 0.7045, 0.9392, 0.8945], ["O", 0.1181, 0.1067, 0.4736], ["O", 0.4272, 0.8932, 0.9922], ["O", 0.1747, 0.7471, 0.8121], ["O", 0.9607, 0.8855, 0.7974], ["O", 0.7611, 0.248, 0.6113], ["Hf", 0.0486, 0.3753, 0.5614], ["Si", 0.1828, 0.6841, 0.7641], ["O", 0.1327, 0.3262, 0.791], ["O", 0.6548, 0.0965, 0.9749], ["O", 0.4497, 0.6624, 0.6515], ["O", 0.9566, 0.4736, 0.5154], ["O", 0.9465, 0.6885, 0.946], ["O", 0.2467, 0.9999, 0.9428], ["Hf", 0.7131, 0.0031, 0.7354], ["O", 0.2858, 0.1291, 0.8704], ["O", 0.5175, 0.2464, 0.9469], ["O", 0.0936, 0.2742, 0.8678], ["O", 0.7413, 0.5328, 0.9459], ["O", 0.9028, 0.9087, 0.4795], ["O", 0.5713, 0.4342, 0.8028], ["O", 0.2076, 0.073, 0.6041], ["O", 0.0799, 0.8502, 0.6098], ["O", 0.7089, 0.8371, 0.7665], ["O", 0.4614, 0.0178, 0.9073], ["Hf", 0.1406, 0.0902, 0.5445], ["O", 0.0039, 0.1922, 0.9485], ["O", 0.1355, 0.5512, 0.7564], ["O", 0.8403, 0.9133, 0.9788], ["O", 0.6121, 0.1451, 0.4898], ["O", 0.3006, 0.7547, 0.5139], ["O", 0.511, 0.221, 0.8652], ["O", 0.4314, 0.9059, 0.6456], ["O", 0.1292, 0.2745, 0.6967], ["Hf", 0.9661, 0.5931, 0.7238], ["O", 0.249, 0.4961, 0.6816], ["Hf", 0.4815, 0.5785, 0.7875], ["Hf", 0.829, 0.8308, 0.923], ["Hf", 0.8571, 0.1157, 0.8248], ["O", 0.8941, 0.2117, 0.678], ["O", 0.6145, 0.7241, 0.9593], ["O", 0.9422, 0.4601, 0.6043], ["Hf", 0.0342, 0.9398, 0.7413], ["O", 0.018, 0.2077, 0.5504], ["O", 0.592, 0.0588, 0.5919], ["O", 0.0791, 0.7523, 0.7363], ["O", 0.3395, 0.1894, 0.7851], ["O", 0.2626, 0.7692, 0.6781], ["O", 0.3779, 0.7063, 0.9405], ["O", 0.7315, 0.7088, 0.8885], ["O", 0.8817, 0.9222, 0.7083], ["Hf", 0.1329, 0.7643, 0.5555], ["O", 0.3628, 0.4029, 0.8625], ["Hf", 0.3741, 0.2871, 0.9115], ["O", 0.3982, 0.3896, 0.494], ["O", 0.1071, 0.6623, 0.4901], ["O", 0.2743, 0.2049, 0.5213]]}, "structure_after_r2scan": {"lattice_angstrom": [[11.361, 0.0, 0.0], [0.0, 11.361, 0.0], [0.0, 0.0, 30.637]], "sites_fractional": [["Ge", 0.9952, 0.9708, 0.4647], ["Ge", 0.258, 0.2533, 0.4646], ["Ge", 0.0149, 0.5361, 0.466], ["Ge", 0.2242, 0.7321, 0.4564], ["Ge", 0.5065, 0.0326, 0.4637], ["Ge", 0.7184, 0.2428, 0.467], ["Ge", 0.4673, 0.497, 0.463], ["Ge", 0.772, 0.7762, 0.4592], ["Ge", 0.1271, 0.3857, 0.4231], ["Ge", 0.3783, 0.1382, 0.4145], ["Ge", 0.1268, 0.8806, 0.4129], ["Ge", 0.365, 0.6212, 0.4125], ["Ge", 0.6207, 0.3861, 0.4198], ["Ge", 0.8743, 0.127, 0.4259], ["Ge", 0.6215, 0.8846, 0.4203], ["Ge", 0.8759, 0.6299, 0.4161], ["Ge", 0.9999, 0.2541, 0.3758], ["Ge", 0.2555, 0.0065, 0.3699], ["Ge", 0.001, 0.7507, 0.3691], ["Ge", 0.2432, 0.4942, 0.3689], ["Ge", 0.5051, 0.2587, 0.3698], ["Ge", 0.7521, 0.0054, 0.3732], ["Ge", 0.4996, 0.7542, 0.3723], ["Ge", 0.7508, 0.5018, 0.3714], ["Ge", 0.125, 0.125, 0.3245], ["Ge", 0.375, 0.375, 0.3245], ["Ge", 0.125, 0.625, 0.3245], ["Ge", 0.375, 0.875, 0.3245], ["Ge", 0.625, 0.125, 0.3245], ["Ge", 0.875, 0.375, 0.3245], ["Ge", 0.625, 0.625, 0.3245], ["Ge", 0.875, 0.875, 0.3245], ["Ge", 0.0, 0.0, 0.2781], ["Ge", 0.25, 0.25, 0.2781], ["Ge", 0.0, 0.5, 0.2781], ["Ge", 0.25, 0.75, 0.2781], ["Ge", 0.5, 0.0, 0.2781], ["Ge", 0.75, 0.25, 0.2781], ["Ge", 0.5, 0.5, 0.2781], ["Ge", 0.75, 0.75, 0.2781], ["Ge", 0.125, 0.375, 0.2318], ["Ge", 0.375, 0.125, 0.2318], ["Ge", 0.125, 0.875, 0.2318], ["Ge", 0.375, 0.625, 0.2318], ["Ge", 0.625, 0.375, 0.2318], ["Ge", 0.875, 0.125, 0.2318], ["Ge", 0.625, 0.875, 0.2318], ["Ge", 0.875, 0.625, 0.2318], ["Ge", 0.0, 0.25, 0.1854], ["Ge", 0.25, 0.0, 0.1854], ["Ge", 0.0, 0.75, 0.1854], ["Ge", 0.25, 0.5, 0.1854], ["Ge", 0.5, 0.25, 0.1854], ["Ge", 0.75, 0.0, 0.1854], ["Ge", 0.5, 0.75, 0.1854], ["Ge", 0.75, 0.5, 0.1854], ["Ge", 0.125, 0.125, 0.1391], ["Ge", 0.375, 0.375, 0.1391], ["Ge", 0.125, 0.625, 0.1391], ["Ge", 0.375, 0.875, 0.1391], ["Ge", 0.625, 0.125, 0.1391], ["Ge", 0.875, 0.375, 0.1391], ["Ge", 0.625, 0.625, 0.1391], ["Ge", 0.875, 0.875, 0.1391], ["Ge", 0.0059, 0.9939, 0.0903], ["Ge", 0.2503, 0.2499, 0.0907], ["Ge", 0.0063, 0.4916, 0.0923], ["Ge", 0.2533, 0.7482, 0.0901], ["Ge", 0.5045, 0.9938, 0.0936], ["Ge", 0.7535, 0.2458, 0.0947], ["Ge", 0.4988, 0.4992, 0.0923], ["Ge", 0.7506, 0.7519, 0.0927], ["Ge", 0.1239, 0.3655, 0.0402], ["Ge", 0.3786, 0.1183, 0.0476], ["Ge", 0.1288, 0.8677, 0.0389], ["Ge", 0.3851, 0.6264, 0.0429], ["Ge", 0.6237, 0.366, 0.0499], ["Ge", 0.8702, 0.116, 0.0477], ["Ge", 0.6091, 0.8557, 0.0455], ["Ge", 0.8752, 0.6178, 0.0498], ["Ge", 0.9602, 0.2599, 0.0001], ["Ge", 0.2864, 0.9784, 0.9979], ["Ge", 0.0217, 0.702, 0.0007], ["Ge", 0.2487, 0.5086, 0.9986], ["Ge", 0.5338, 0.2121, 0.0035], ["Ge", 0.7302, 0.9982, 0.0063], ["Ge", 0.4724, 0.7567, 0.9843], ["Ge", 0.7581, 0.4775, 0.0064], ["O", 0.1389, 0.6113, 0.982], ["O", 0.8459, 0.3598, 0.9891], ["O", 0.2976, 0.7245, 0.7554], ["O", 0.169, 0.6209, 0.8888], ["O", 0.7455, 0.8484, 0.6154], ["O", 0.8773, 0.0642, 0.6133], ["O", 0.1857, 0.9919, 0.7992], ["Hf", 0.7186, 0.7121, 0.5705], ["O", 0.9707, 0.5056, 0.8367], ["O", 0.5481, 0.7873, 0.5785], ["O", 0.3757, 0.6886, 0.8358], ["Hf", 0.0578, 0.9071, 0.8432], ["Hf", 0.4103, 0.7062, 0.5509], ["O", 0.2697, 0.0764, 0.6788], ["O", 0.5419, 0.1194, 0.7311], ["O", 0.2685, 0.7873, 0.5877], ["Hf", 0.5811, 0.9303, 0.6265], ["O", 0.3317, 0.2884, 0.7003], ["O", 0.015, 0.0812, 0.8499], ["Hf", 0.3173, 0.8652, 0.8066], ["O", 0.6899, 0.0726, 0.6608], ["Hf", 0.2654, 0.6377, 0.6385], ["Hf", 0.3231, 0.3921, 0.5571], ["O", 0.1807, 0.4391, 0.5243], ["O", 0.4719, 0.9155, 0.8263], ["O", 0.3379, 0.4652, 0.7715], ["Hf", 0.0065, 0.5985, 0.894], ["O", 0.4273, 0.0151, 0.5125], ["Hf", 0.9107, 0.9091, 0.6361], ["Si", 0.0006, 0.3748, 0.8214], ["O", 0.7799, 0.6428, 0.741], ["O", 0.3676, 0.9393, 0.7463], ["O", 0.7391, 0.1565, 0.8706], ["O", 0.3782, 0.2491, 0.6014], ["O", 0.3504, 0.5613, 0.5816], ["O", 0.9496, 0.6553, 0.6596], ["Hf", 0.6864, 0.3805, 0.5664], ["Si", 0.0575, 0.3143, 0.9172], ["Hf", 0.4158, 0.806, 0.6979], ["Si", 0.6377, 0.6091, 0.9244], ["Hf", 0.3471, 0.6071, 0.8959], ["O", 0.3283, 0.4716, 0.9484], ["O", 0.5794, 0.8896, 0.6913], ["O", 0.6224, 0.6976, 0.8088], ["O", 0.0744, 0.945, 0.5178], ["Hf", 0.2137, 0.9371, 0.6395], ["O", 0.1827, 0.358, 0.6011], ["Hf", 0.4251, 0.3426, 0.8149], ["Hf", 0.4693, 0.1616, 0.5509], ["O", 0.0593, 0.1291, 0.7565], ["Hf", 0.1524, 0.1627, 0.8141], ["O", 0.1883, 0.2952, 0.9357], ["O", 0.9337, 0.4389, 0.7265], ["O", 0.2503, 0.9182, 0.8715], ["O", 0.5255, 0.3373, 0.5501], ["O", 0.7144, 0.7206, 0.5078], ["Hf", 0.2429, 0.2314, 0.6448], ["Si", 0.6666, 0.712, 0.7578], ["Hf", 0.5895, 0.1436, 0.9036], ["O", 0.5242, 0.5668, 0.8981], ["O", 0.843, 0.1072, 0.7476], ["O", 0.8987, 0.2841, 0.8025], ["O", 0.9568, 0.8014, 0.879], ["O", 0.0098, 0.4465, 0.9249], ["O", 0.7611, 0.3252, 0.5126], ["Si", 0.7893, 0.1583, 0.6378], ["O", 0.4813, 0.6016, 0.5066], ["Hf", 0.2105, 0.4093, 0.7282], ["O", 0.0594, 0.9661, 0.676], ["O", 0.536, 0.6839, 0.7356], ["O", 0.902, 0.7056, 0.5775], ["Si", 0.966, 0.6096, 0.6095], ["O", 0.1044, 0.627, 0.593], ["Hf", 0.9552, 0.2628, 0.7261], ["O", 0.6869, 0.0369, 0.799], ["O", 0.6844, 0.5488, 0.5831], ["Si", 0.3089, 0.03, 0.8974], ["Hf", 0.6353, 0.8818, 0.8249], ["Hf", 0.3737, 0.1181, 0.7307], ["O", 0.7108, 0.9117, 0.8814], ["O", 0.1452, 0.1337, 0.4716], ["O", 0.4228, 0.9063, 0.9888], ["O", 0.1451, 0.769, 0.8116], ["O", 0.9272, 0.934, 0.7998], ["O", 0.7316, 0.2565, 0.6063], ["Hf", 0.0412, 0.3931, 0.5592], ["Si", 0.1515, 0.7108, 0.7625], ["O", 0.1076, 0.3442, 0.7858], ["O", 0.6388, 0.111, 0.9745], ["O", 0.4241, 0.6678, 0.6584], ["O", 0.9496, 0.485, 0.513], ["O", 0.9428, 0.6965, 0.9505], ["O", 0.2479, 0.0359, 0.9459], ["Hf", 0.6856, 0.0132, 0.7269], ["O", 0.2692, 0.1538, 0.8722], ["O", 0.4891, 0.258, 0.9496], ["O", 0.0623, 0.3, 0.8629], ["O", 0.6818, 0.5066, 0.9576], ["O", 0.8811, 0.8714, 0.481], ["O", 0.5435, 0.4594, 0.8029], ["O", 0.2013, 0.0855, 0.5983], ["O", 0.0634, 0.875, 0.6009], ["O", 0.6941, 0.8515, 0.7603], ["O", 0.4522, 0.0352, 0.9024], ["Hf", 0.1357, 0.1108, 0.5371], ["O", 0.9799, 0.2184, 0.944], ["O", 0.1092, 0.577, 0.7537], ["O", 0.8156, 0.9244, 0.9674], ["O", 0.5987, 0.1501, 0.4896], ["O", 0.2803, 0.7737, 0.5091], ["O", 0.4939, 0.2544, 0.8669], ["O", 0.4034, 0.9156, 0.6433], ["O", 0.1076, 0.2896, 0.6923], ["Hf", 0.9426, 0.607, 0.7221], ["O", 0.2165, 0.5149, 0.6789], ["Hf", 0.4523, 0.6004, 0.7873], ["Hf", 0.8126, 0.8107, 0.9185], ["Hf", 0.8427, 0.1114, 0.8194], ["O", 0.8657, 0.2275, 0.6738], ["O", 0.6097, 0.7312, 0.9535], ["O", 0.9325, 0.4737, 0.6031], ["Hf", 0.983, 0.9668, 0.7362], ["O", 0.0154, 0.2255, 0.5468], ["O", 0.5601, 0.0648, 0.588], ["O", 0.0418, 0.7799, 0.738], ["O", 0.321, 0.2077, 0.7857], ["O", 0.233, 0.7849, 0.6749], ["O", 0.3692, 0.7193, 0.9425], ["O", 0.7522, 0.6544, 0.8969], ["O", 0.8467, 0.9201, 0.6982], ["Hf", 0.1188, 0.7759, 0.5513], ["O", 0.3351, 0.4235, 0.8623], ["Hf", 0.3468, 0.3137, 0.913], ["O", 0.3753, 0.386, 0.4855], ["O", 0.0966, 0.6688, 0.4866], ["O", 0.2909, 0.2176, 0.5247]]}, "definitions": "The barrier for holes is the channel's valence edge less the insulator's, and that for electrons is the insulator's conduction edge less the channel's. By our own rule, the glass's valence edge passes over one filled level for every 20 anions, which in oxides usually puts it 0.2 to 0.7 eV under the highest, and with nitrogen can put it further. Its conduction edge passes over up to as many empty levels that are spread over fewer than ten atoms.", "run_times": ["r²SCAN and HSE06 on the channel's crystal in our DFT code (8 atoms): 44 s on 16 vCPUs (Intel Xeon).", "melt, quench and vibrations of the glass with PET-MAD, 6 runs (105 atoms): 2,193 to 2,435 s each on 4 vCPUs (AMD EPYC).", "r²SCAN relaxation of the glass in our DFT code, 6 runs (105 atoms): 224 to 977 s each on 16 vCPUs (AMD EPYC, Intel Xeon).", "levels of the glass in our DFT code, once with HSE06 and twice with dielectric-dependent PBE0, 6 runs (105 atoms): 405 to 776 s each on 16 vCPUs (AMD EPYC, Intel Xeon).", "melt and quench of the insulator on the channel with PET-MAD, 10 runs (224 atoms): 587 to 1,553 s each on 16 vCPUs (AMD EPYC, Intel Xeon).", "r²SCAN relaxation of the stack in our DFT code, 10 runs (224 atoms): 301 to 826 s each on 16 vCPUs (AMD EPYC, Intel Xeon)."]}